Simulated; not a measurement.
{"formula": "BaLaGaO4", "space_group": "P2_12_12_1", "property": "shifts of the vibrations at Γ with pressure", "method": {"name": "harmonic modes at Γ, from force constants by perturbation theory in r²SCAN, in cells with 2% less and more volume, with the shape and atoms relaxed", "program": "The DFT code, with our own scripts for the modes and their slopes", "known_error": "In our tests on 14 insulators without moments, half of 62 measured slopes, all under 10 cm⁻¹ per GPa, were met within 0.4, and nine in ten within 1.1."}, "notes": ["A Grüneisen parameter is −d ln ν/d ln V, and a slope is that times the frequency over the bulk modulus, both at zero pressure and 0 K.", "In our tests, two codes' Grüneisen parameters differed by up to 0.15 for lines above 170 cm⁻¹, and mostly by up to 0.4 for those from 90 to 150, and none under 90 was compared. For a line near 90 cm⁻¹ that pressure softens fast, they were −5.9 and −4.4.", "Polar modes are taken at their transverse frequencies.", "The remaining notes are on the crystal's structure and ground state.", "The gap in r²SCAN is typically 20 to 30% too narrow, by our tests."], "values": {"highest_mode_slope_cm-1_per_GPa": 6.2, "highest_mode_gruneisen_parameter": 0.94, "least_gruneisen_parameter_of_modes_from_50_cm-1": 0.36, "modes": [{"frequency_cm-1": 56, "symmetry": "A", "allowed_in": "Raman", "gruneisen_parameter": 2.4, "slope_cm-1_per_GPa": 1.2, "kinetic_energy_and_motion": "Ba 74%, O 18%"}, {"frequency_cm-1": 68, "symmetry": "B3", "allowed_in": "Raman and infrared", "gruneisen_parameter": 1.7, "slope_cm-1_per_GPa": 1.1, "kinetic_energy_and_motion": "Ba 79%"}, {"frequency_cm-1": 69, "symmetry": "B1", "allowed_in": "Raman and infrared", "gruneisen_parameter": 2.7, "slope_cm-1_per_GPa": 1.8, "kinetic_energy_and_motion": "Ba 75%, La 19%"}, {"frequency_cm-1": 73, "symmetry": "B1", "allowed_in": "Raman and infrared", "gruneisen_parameter": 1.4, "slope_cm-1_per_GPa": 0.9, "kinetic_energy_and_motion": "Ba 59%, Ga 17%"}, {"frequency_cm-1": 75, "symmetry": "A", "allowed_in": "Raman", "gruneisen_parameter": 2.7, "slope_cm-1_per_GPa": 1.9, "kinetic_energy_and_motion": "Ba 63%, La 24%"}, {"frequency_cm-1": 79, "symmetry": "B2", "allowed_in": "Raman and infrared", "gruneisen_parameter": 1.9, "slope_cm-1_per_GPa": 1.4, "kinetic_energy_and_motion": "Ba 71%, O 21%"}, {"frequency_cm-1": 82, "symmetry": "B2", "allowed_in": "Raman and infrared", "gruneisen_parameter": 2.5, "slope_cm-1_per_GPa": 1.9, "kinetic_energy_and_motion": "Ba 56%, La 30%"}, {"frequency_cm-1": 84, "symmetry": "A", "allowed_in": "Raman", "gruneisen_parameter": 2.4, "slope_cm-1_per_GPa": 1.9, "kinetic_energy_and_motion": "Ba 61%, La 30%"}, {"frequency_cm-1": 88, "symmetry": "B3", "allowed_in": "Raman and infrared", "gruneisen_parameter": 1.4, "slope_cm-1_per_GPa": 1.2, "kinetic_energy_and_motion": "Ba 81%"}, {"frequency_cm-1": 97, "symmetry": "B1", "allowed_in": "Raman and infrared", "gruneisen_parameter": 1.0, "slope_cm-1_per_GPa": 0.9, "kinetic_energy_and_motion": "Ba 30%, Ga 27%, La 23%"}, {"frequency_cm-1": 98, "symmetry": "B3", "allowed_in": "Raman and infrared", "gruneisen_parameter": 3.0, "slope_cm-1_per_GPa": 2.7, "kinetic_energy_and_motion": "Ba 60%, O 20%"}, {"frequency_cm-1": 99, "symmetry": "A", "allowed_in": "Raman", "gruneisen_parameter": 1.9, "slope_cm-1_per_GPa": 1.8, "kinetic_energy_and_motion": "Ba 53%, La 40%"}, {"frequency_cm-1": 99, "symmetry": "B2", "allowed_in": "Raman and infrared", "gruneisen_parameter": 2.6, "slope_cm-1_per_GPa": 2.4, "kinetic_energy_and_motion": "O 64%, Ba 22%; turns GaO₄ groups"}, {"frequency_cm-1": 109, "symmetry": "A", "allowed_in": "Raman", "gruneisen_parameter": 1.6, "slope_cm-1_per_GPa": 1.6, "kinetic_energy_and_motion": "La 62%, O 22%"}, {"frequency_cm-1": 111, "symmetry": "B2", "allowed_in": "Raman and infrared", "gruneisen_parameter": 1.7, "slope_cm-1_per_GPa": 1.7, "kinetic_energy_and_motion": "Ba 62%, La 29%"}, {"frequency_cm-1": 112, "symmetry": "A", "allowed_in": "Raman", "gruneisen_parameter": 0.7, "slope_cm-1_per_GPa": 0.7, "kinetic_energy_and_motion": "La 60%, Ga 24%"}, {"frequency_cm-1": 113, "symmetry": "B1", "allowed_in": "Raman and infrared", "gruneisen_parameter": 1.7, "slope_cm-1_per_GPa": 1.8, "kinetic_energy_and_motion": "Ba 65%"}, {"frequency_cm-1": 119, "symmetry": "B2", "allowed_in": "Raman and infrared", "gruneisen_parameter": 2.1, "slope_cm-1_per_GPa": 2.4, "kinetic_energy_and_motion": "La 80%"}, {"frequency_cm-1": 125, "symmetry": "B3", "allowed_in": "Raman and infrared", "gruneisen_parameter": 1.9, "slope_cm-1_per_GPa": 2.2, "kinetic_energy_and_motion": "La 62%, O 20%, Ga 17%"}, {"frequency_cm-1": 125, "symmetry": "A", "allowed_in": "Raman", "gruneisen_parameter": 2.7, "slope_cm-1_per_GPa": 3.1, "kinetic_energy_and_motion": "O 57%, La 30%"}, {"frequency_cm-1": 131, "symmetry": "B2", "allowed_in": "Raman and infrared", "gruneisen_parameter": 2.2, "slope_cm-1_per_GPa": 2.7, "kinetic_energy_and_motion": "La 81%"}, {"frequency_cm-1": 144, "symmetry": "B3", "allowed_in": "Raman and infrared", "gruneisen_parameter": 1.1, "slope_cm-1_per_GPa": 1.6, "kinetic_energy_and_motion": "O 89%; turns GaO₄ groups"}, {"frequency_cm-1": 144, "symmetry": "B2", "allowed_in": "Raman and infrared", "gruneisen_parameter": 1.8, "slope_cm-1_per_GPa": 2.4, "kinetic_energy_and_motion": "O 45%, Ga 21%, La 17%"}, {"frequency_cm-1": 145, "symmetry": "A", "allowed_in": "Raman", "gruneisen_parameter": 1.7, "slope_cm-1_per_GPa": 2.4, "kinetic_energy_and_motion": "O 58%, Ga 28%; shifts GaO₄ groups"}, {"frequency_cm-1": 147, "symmetry": "B1", "allowed_in": "Raman and infrared", "gruneisen_parameter": 2.4, "slope_cm-1_per_GPa": 3.3, "kinetic_energy_and_motion": "O 29%, Ga 29%, La 29%"}, {"frequency_cm-1": 155, "symmetry": "B3", "allowed_in": "Raman and infrared", "gruneisen_parameter": 2.8, "slope_cm-1_per_GPa": 4.1, "kinetic_energy_and_motion": "La 58%, O 29%"}, {"frequency_cm-1": 157, "symmetry": "B2", "allowed_in": "Raman and infrared", "gruneisen_parameter": 2.3, "slope_cm-1_per_GPa": 3.5, "kinetic_energy_and_motion": "Ga 39%, O 34%, Ba 21%; shifts GaO₄ groups"}, {"frequency_cm-1": 162, "symmetry": "B1", "allowed_in": "Raman and infrared", "gruneisen_parameter": 2.7, "slope_cm-1_per_GPa": 4.2, "kinetic_energy_and_motion": "O 72%, La 22%; turns GaO₄ groups"}, {"frequency_cm-1": 171, "symmetry": "B3", "allowed_in": "Raman and infrared", "gruneisen_parameter": 2.19, "slope_cm-1_per_GPa": 3.5, "kinetic_energy_and_motion": "O 72%; turns GaO₄ groups"}, {"frequency_cm-1": 172, "symmetry": "A", "allowed_in": "Raman", "gruneisen_parameter": 2.49, "slope_cm-1_per_GPa": 4.0, "kinetic_energy_and_motion": "O 64%, Ga 28%"}, {"frequency_cm-1": 173, "symmetry": "B1", "allowed_in": "Raman and infrared", "gruneisen_parameter": 2.17, "slope_cm-1_per_GPa": 3.5, "kinetic_energy_and_motion": "O 44%, La 33%, Ga 22%"}, {"frequency_cm-1": 183, "symmetry": "A", "allowed_in": "Raman", "gruneisen_parameter": 1.17, "slope_cm-1_per_GPa": 2.0, "kinetic_energy_and_motion": "O 63%, La 20%, Ga 15%"}, {"frequency_cm-1": 185, "symmetry": "B3", "allowed_in": "Raman and infrared", "gruneisen_parameter": 1.39, "slope_cm-1_per_GPa": 2.4, "kinetic_energy_and_motion": "O 43%, Ga 37%, La 18%"}, {"frequency_cm-1": 185, "symmetry": "B1", "allowed_in": "Raman and infrared", "gruneisen_parameter": 2.22, "slope_cm-1_per_GPa": 3.9, "kinetic_energy_and_motion": "O 58%, La 30%; stretches La–O"}, {"frequency_cm-1": 193, "symmetry": "B1", "allowed_in": "Raman and infrared", "gruneisen_parameter": 1.79, "slope_cm-1_per_GPa": 3.2, "kinetic_energy_and_motion": "O 61%, La 30%"}, {"frequency_cm-1": 193, "symmetry": "A", "allowed_in": "Raman", "gruneisen_parameter": 2.33, "slope_cm-1_per_GPa": 4.2, "kinetic_energy_and_motion": "Ga 37%, O 36%, Ba 17%; shifts GaO₄ groups"}, {"frequency_cm-1": 197, "symmetry": "B2", "allowed_in": "Raman and infrared", "gruneisen_parameter": 0.97, "slope_cm-1_per_GPa": 1.8, "kinetic_energy_and_motion": "Ga 66%, O 27%; shifts GaO₄ groups"}, {"frequency_cm-1": 200, "symmetry": "B3", "allowed_in": "Raman and infrared", "gruneisen_parameter": 1.24, "slope_cm-1_per_GPa": 2.4, "kinetic_energy_and_motion": "La 38%, Ga 37%, O 21%"}, {"frequency_cm-1": 212, "symmetry": "B3", "allowed_in": "Raman and infrared", "gruneisen_parameter": 1.49, "slope_cm-1_per_GPa": 3.0, "kinetic_energy_and_motion": "O 46%, Ga 39%"}, {"frequency_cm-1": 212, "symmetry": "B1", "allowed_in": "Raman and infrared", "gruneisen_parameter": 1.32, "slope_cm-1_per_GPa": 2.6, "kinetic_energy_and_motion": "O 45%, La 31%"}, {"frequency_cm-1": 216, "symmetry": "B3", "allowed_in": "Raman and infrared", "gruneisen_parameter": 1.4, "slope_cm-1_per_GPa": 2.9, "kinetic_energy_and_motion": "O 59%, La 35%"}, {"frequency_cm-1": 227, "symmetry": "B2", "allowed_in": "Raman and infrared", "gruneisen_parameter": 1.1, "slope_cm-1_per_GPa": 2.4, "kinetic_energy_and_motion": "O 81%, Ga 16%; turns GaO₄ groups"}, {"frequency_cm-1": 229, "symmetry": "B1", "allowed_in": "Raman and infrared", "gruneisen_parameter": 1.15, "slope_cm-1_per_GPa": 2.5, "kinetic_energy_and_motion": "O 73%, Ga 16%; turns GaO₄ groups"}, {"frequency_cm-1": 232, "symmetry": "A", "allowed_in": "Raman", "gruneisen_parameter": 1.35, "slope_cm-1_per_GPa": 3.0, "kinetic_energy_and_motion": "O 82%; turns GaO₄ groups"}, {"frequency_cm-1": 242, "symmetry": "A", "allowed_in": "Raman", "gruneisen_parameter": 0.8, "slope_cm-1_per_GPa": 1.8, "kinetic_energy_and_motion": "O 84%; bends GaO₄ groups"}, {"frequency_cm-1": 246, "symmetry": "B2", "allowed_in": "Raman and infrared", "gruneisen_parameter": 1.91, "slope_cm-1_per_GPa": 4.5, "kinetic_energy_and_motion": "O 85%; turns GaO₄ groups"}, {"frequency_cm-1": 253, "symmetry": "B3", "allowed_in": "Raman and infrared", "gruneisen_parameter": 1.32, "slope_cm-1_per_GPa": 3.2, "kinetic_energy_and_motion": "O 88%; bends GaO₄ groups"}, {"frequency_cm-1": 270, "symmetry": "B2", "allowed_in": "Raman and infrared", "gruneisen_parameter": 0.64, "slope_cm-1_per_GPa": 1.6, "kinetic_energy_and_motion": "O 68%, Ga 30%; bends GaO₄ groups"}, {"frequency_cm-1": 271, "symmetry": "A", "allowed_in": "Raman", "gruneisen_parameter": 0.93, "slope_cm-1_per_GPa": 2.4, "kinetic_energy_and_motion": "O 81%, Ga 17%; bends GaO₄ groups"}, {"frequency_cm-1": 281, "symmetry": "B1", "allowed_in": "Raman and infrared", "gruneisen_parameter": 0.53, "slope_cm-1_per_GPa": 1.4, "kinetic_energy_and_motion": "O 77%; bends GaO₄ groups"}, {"frequency_cm-1": 292, "symmetry": "B3", "allowed_in": "Raman and infrared", "gruneisen_parameter": 0.61, "slope_cm-1_per_GPa": 1.7, "kinetic_energy_and_motion": "O 60%, Ga 39%; bends GaO₄ groups"}, {"frequency_cm-1": 293, "symmetry": "B2", "allowed_in": "Raman and infrared", "gruneisen_parameter": 0.9, "slope_cm-1_per_GPa": 2.5, "kinetic_energy_and_motion": "O 85%; bends GaO₄ groups"}, {"frequency_cm-1": 297, "symmetry": "B1", "allowed_in": "Raman and infrared", "gruneisen_parameter": 0.36, "slope_cm-1_per_GPa": 1.0, "kinetic_energy_and_motion": "O 69%, Ga 30%; bends GaO₄ groups"}, {"frequency_cm-1": 311, "symmetry": "A", "allowed_in": "Raman", "gruneisen_parameter": 1.13, "slope_cm-1_per_GPa": 3.3, "kinetic_energy_and_motion": "O 91%; bends GaO₄ groups"}, {"frequency_cm-1": 314, "symmetry": "B2", "allowed_in": "Raman and infrared", "gruneisen_parameter": 0.47, "slope_cm-1_per_GPa": 1.4, "kinetic_energy_and_motion": "O 86%; bends GaO₄ groups"}, {"frequency_cm-1": 317, "symmetry": "B1", "allowed_in": "Raman and infrared", "gruneisen_parameter": 0.9, "slope_cm-1_per_GPa": 2.7, "kinetic_energy_and_motion": "O 67%, Ga 31%; bends GaO₄ groups"}, {"frequency_cm-1": 327, "symmetry": "A", "allowed_in": "Raman", "gruneisen_parameter": 0.86, "slope_cm-1_per_GPa": 2.6, "kinetic_energy_and_motion": "O 79%, Ga 20%; bends GaO₄ groups"}, {"frequency_cm-1": 332, "symmetry": "B3", "allowed_in": "Raman and infrared", "gruneisen_parameter": 1.08, "slope_cm-1_per_GPa": 3.4, "kinetic_energy_and_motion": "O 87%; bends GaO₄ groups"}, {"frequency_cm-1": 360, "symmetry": "B1", "allowed_in": "Raman and infrared", "gruneisen_parameter": 0.67, "slope_cm-1_per_GPa": 2.3, "kinetic_energy_and_motion": "O 90%; bends GaO₄ groups"}, {"frequency_cm-1": 361, "symmetry": "A", "allowed_in": "Raman", "gruneisen_parameter": 0.9, "slope_cm-1_per_GPa": 3.1, "kinetic_energy_and_motion": "O 76%, Ga 20%; bends GaO₄ groups"}, {"frequency_cm-1": 372, "symmetry": "B3", "allowed_in": "Raman and infrared", "gruneisen_parameter": 0.59, "slope_cm-1_per_GPa": 2.1, "kinetic_energy_and_motion": "O 86%; bends GaO₄ groups"}, {"frequency_cm-1": 390, "symmetry": "B2", "allowed_in": "Raman and infrared", "gruneisen_parameter": 0.73, "slope_cm-1_per_GPa": 2.7, "kinetic_energy_and_motion": "O 89%; bends GaO₄ groups"}, {"frequency_cm-1": 392, "symmetry": "B3", "allowed_in": "Raman and infrared", "gruneisen_parameter": 0.88, "slope_cm-1_per_GPa": 3.3, "kinetic_energy_and_motion": "O 91%; bends GaO₄ groups"}, {"frequency_cm-1": 409, "symmetry": "B2", "allowed_in": "Raman and infrared", "gruneisen_parameter": 1.28, "slope_cm-1_per_GPa": 5.0, "kinetic_energy_and_motion": "O 96%; bends GaO₄ groups"}, {"frequency_cm-1": 414, "symmetry": "B1", "allowed_in": "Raman and infrared", "gruneisen_parameter": 1.18, "slope_cm-1_per_GPa": 4.6, "kinetic_energy_and_motion": "O 88%; bends GaO₄ groups"}, {"frequency_cm-1": 552, "symmetry": "A", "allowed_in": "Raman", "gruneisen_parameter": 0.98, "slope_cm-1_per_GPa": 5.1, "kinetic_energy_and_motion": "O 88%; stretches Ga–O antisymmetrically"}, {"frequency_cm-1": 554, "symmetry": "B1", "allowed_in": "Raman and infrared", "gruneisen_parameter": 1.12, "slope_cm-1_per_GPa": 5.9, "kinetic_energy_and_motion": "O 90%; stretches Ga–O antisymmetrically"}, {"frequency_cm-1": 560, "symmetry": "B3", "allowed_in": "Raman and infrared", "gruneisen_parameter": 0.84, "slope_cm-1_per_GPa": 4.4, "kinetic_energy_and_motion": "O 90%; stretches Ga–O antisymmetrically"}, {"frequency_cm-1": 561, "symmetry": "B2", "allowed_in": "Raman and infrared", "gruneisen_parameter": 1.0, "slope_cm-1_per_GPa": 5.3, "kinetic_energy_and_motion": "O 92%; stretches Ga–O antisymmetrically"}, {"frequency_cm-1": 573, "symmetry": "A", "allowed_in": "Raman", "gruneisen_parameter": 1.04, "slope_cm-1_per_GPa": 5.7, "kinetic_energy_and_motion": "O 86%; stretches Ga–O antisymmetrically"}, {"frequency_cm-1": 593, "symmetry": "B3", "allowed_in": "Raman and infrared", "gruneisen_parameter": 1.0, "slope_cm-1_per_GPa": 5.6, "kinetic_energy_and_motion": "O 87%; stretches Ga–O antisymmetrically"}, {"frequency_cm-1": 602, "symmetry": "B2", "allowed_in": "Raman and infrared", "gruneisen_parameter": 1.06, "slope_cm-1_per_GPa": 6.0, "kinetic_energy_and_motion": "O 84%, Ga 16%; stretches Ga–O antisymmetrically"}, {"frequency_cm-1": 610, "symmetry": "B1", "allowed_in": "Raman and infrared", "gruneisen_parameter": 0.94, "slope_cm-1_per_GPa": 5.5, "kinetic_energy_and_motion": "O 87%; stretches Ga–O antisymmetrically"}, {"frequency_cm-1": 617, "symmetry": "A", "allowed_in": "Raman", "gruneisen_parameter": 0.94, "slope_cm-1_per_GPa": 5.5, "kinetic_energy_and_motion": "O 84%, Ga 16%; stretches Ga–O antisymmetrically"}, {"frequency_cm-1": 622, "symmetry": "B1", "allowed_in": "Raman and infrared", "gruneisen_parameter": 1.1, "slope_cm-1_per_GPa": 6.5, "kinetic_energy_and_motion": "O 87%; stretches Ga–O antisymmetrically"}, {"frequency_cm-1": 624, "symmetry": "B3", "allowed_in": "Raman and infrared", "gruneisen_parameter": 0.94, "slope_cm-1_per_GPa": 5.5, "kinetic_energy_and_motion": "O 84%, Ga 16%; stretches Ga–O antisymmetrically"}, {"frequency_cm-1": 663, "symmetry": "B2", "allowed_in": "Raman and infrared", "gruneisen_parameter": 0.82, "slope_cm-1_per_GPa": 5.1, "kinetic_energy_and_motion": "O 90%; stretches Ga–O"}, {"frequency_cm-1": 686, "symmetry": "A", "allowed_in": "Raman", "gruneisen_parameter": 0.91, "slope_cm-1_per_GPa": 5.9, "kinetic_energy_and_motion": "O 99%; stretches Ga–O symmetrically"}, {"frequency_cm-1": 686, "symmetry": "B1", "allowed_in": "Raman and infrared", "gruneisen_parameter": 0.78, "slope_cm-1_per_GPa": 5.0, "kinetic_energy_and_motion": "O 99%; stretches Ga–O symmetrically"}, {"frequency_cm-1": 691, "symmetry": "B2", "allowed_in": "Raman and infrared", "gruneisen_parameter": 0.91, "slope_cm-1_per_GPa": 5.9, "kinetic_energy_and_motion": "O 95%; stretches Ga–O"}, {"frequency_cm-1": 699, "symmetry": "B3", "allowed_in": "Raman and infrared", "gruneisen_parameter": 0.94, "slope_cm-1_per_GPa": 6.2, "kinetic_energy_and_motion": "O 97%; stretches Ga–O"}], "bulk_modulus_GPa": 106, "percent_change_of_axes_for_1_percent_of_volume": {"a": 0.32, "b": 0.45, "c": 0.22}}, "structure": {"cell": {"a": 5.913, "b": 7.264, "c": 10.011}, "sites": [["Ba", "4a", 0.0096, 0.0812, 0.4206], ["La", "4a", 0.0146, 0.2469, 0.7997], ["Ga", "4a", 0.0143, 0.5317, 0.4158], ["O", "4a", 0.0016, 0.4007, 0.5746], ["O", "4a", 0.1474, 0.7516, 0.4633], ["O", "4a", 0.2416, 0.4421, 0.3044], ["O", "4a", 0.2456, 0.9879, 0.1808]], "relaxed_in": "r²SCAN", "starting_structure": "a measured one from the Crystallography Open Database"}, "ground_state": {"method": "r²SCAN", "program": "dft", "energy_above_hull_meV_per_atom": 0, "magnetic_order": "none"}, "notes_on_the_results": {"notes": ["A separate calculation of its harmonic spectrum, by frozen waves, found no imaginary mode at its own wavevectors."]}, "run_times": {"this_property": ["r²SCAN relaxation in a fixed cell, 6 runs (28 atoms, 90 k-points): from 23 s (1 step) to 69 s (5 steps) on 16 vCPUs (AMD EPYC), summing to 5.2 min.", "r²SCAN DFPT Γ-point phonons with their ground state, 3 runs (28 atoms, 24 k-points): 54 s to 2.8 min each on 16 vCPUs, summing to 5.6 min.", "Together these used 2.9 vCPU-hours."]}}